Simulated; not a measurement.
{"material": "amorphous SiO₂/largely crystalline HfO₂ with an oxide layer of 50% Ge and 50% La", "family": "dipole layers between amorphous silica and largely crystalline hafnia", "design": {"dopant": "Ge", "codopant": "La", "share": 50}, "added_cations_1e14_per_cm2": {"Ge": 3.63, "La": 3.63}, "method": "Learned potentials made this structure. NEP89 quenched the two films, and PET-MAD relaxed them, and then, with every mass set to 25 u, melted the middle of the stack at 5000 K, held it at 3200 K for 4.5 ps, cooled it to 1400 K in 9 ps and then to 100 K, and relaxed it. r²SCAN at 500 eV (PAW, Γ point, dipole correction) then relaxed it for up to 12 steps, towards 0.12 eV/Å. Atoms tagged 0 stayed where the potentials put them, and those tagged 2 moved as one body. The undoped stacks' and crystalline oxides' values were calculated beforehand in the DFT code, with the same PAW files. A threshold shift is the vacuum step of a blank, which is the same stack with a layer of HfO₂, less this stack's.", "check_against_measurements": "This method missed its check: for six elements, differences between mean shifts were 0.32 V off, where 0.25 was allowed and predicting no change gives 0.44. That supports a large change's direction, and not its size. The other quantities are unchecked. No measured shift was compared for Ge.", "limits": "There is no silicon channel, gate metal or fixed charge, and the layer was put at the interface by hand. The potentials have no explicit long-range electrostatics. PET-MAD's energies favour large dipoles more than r²SCAN's do, so it probably exaggerates differences between layers. The slab's free faces can set its gap. The melt's height is fixed by an assumed volume for each oxide, which the added thickness mostly repeats.", "note": "This is one small glass. Its step scatters from glass to glass by 0.6 to 1.2 V, depending on the layer, so only the mean of many is a prediction. A state's shares are as the DFT code divides it among the atoms, and another division would give other shares.", "zero_of_the_shifts": "The blank only adds HfO₂ to HfO₂, which should shift nothing, yet its vacuum step lies 0.26 ± 0.05 V from that of the stack with no layer, for an unknown cause. So the zero of these shifts is unsure by about that much, and those from the blank were mostly more negative than the measured ones.", "threshold_shift_of_all_cells_V": {"mean": -0.325, "standard_error": 0.071, "cells": 128, "mean_from_the_stack_with_no_layer": -0.06}, "r2SCAN": {"vacuum_step_hafnia_less_silica_eV": -1.138, "slab_gap_eV": 4.181, "highest_filled_state_shares": {"Si": 0.01, "O": 0.95, "Hf": 0.01, "La": 0.01, "Ge": 0.03}, "lowest_empty_state_shares": {"Si": 0.0, "O": 0.41, "Hf": 0.59, "La": 0.0, "Ge": 0.0}, "threshold_shift_V": -0.728, "largest_force_left_eV_per_angstrom": 0.046, "dopants": {"Ge": {"effective_coordination_number": 4.16, "oxygen_bond_angstrom": 1.772, "share_of_its_oxygens_on_Si": 0.35, "share_of_its_oxygens_on_Hf": 0.59}, "La": {"effective_coordination_number": 5.7, "oxygen_bond_angstrom": 2.442, "share_of_its_oxygens_on_Si": 0.48, "share_of_its_oxygens_on_Hf": 0.71}}, "Si_O_Si_bridges": 39, "oxygens_on_one_Si": 18, "O_O_bonds": 0}, "structure_from_the_learned_potentials": {"cell_angstrom": [10.5, 10.5, 29.0], "elements": "Si O O O O Si O Si O O O O O O O O Si O O O O Si Si O Si Si Si Si O O O O O O O O O Si O O O Si Si O O O Si O Si Si Si Si O O Si O O O O O O O Si Si O O Si Si O Si O O O O O O O Hf O O O O O O Hf Hf Hf Hf Hf Hf Hf O O Hf Hf Hf Hf Hf Hf Hf Hf Hf Hf O O O O O Hf O O O Hf O O Hf O O O O O O O O O O O O O Hf O O Hf O O O O O Hf O O O O O La O O La O O O La O O Ge O O La O O O O Ge Ge O Ge", "tags": "0000011001100101111111111000100010000001101111100111010010010100111111102211121211121211122221211111122122122111212211122212221222112222111221121111111111111111111111", "positions_angstrom": [[9.438, 1.567, 7.166], [3.667, 6.087, 7.325], [10.252, 8.343, 5.545], [7.912, 2.169, 7.318], [0.241, 3.894, 8.447], [1.295, 8.484, 13.75], [3.323, 1.883, 16.416], [0.986, 3.529, 7.073], [6.335, 0.138, 7.08], [0.597, 4.874, 12.709], [7.487, 10.334, 10.537], [3.45, 8.221, 8.848], [4.907, 9.695, 5.188], [1.392, 1.885, 10.864], [9.073, 8.654, 8.044], [8.787, 9.611, 12.859], [1.41, 5.989, 11.878], [5.54, 10.315, 16.197], [0.979, 5.821, 10.311], [2.698, 8.069, 14.5], [3.007, 5.726, 11.943], [6.313, 6.241, 10.283], [7.979, 9.837, 14.268], [4.619, 6.422, 13.97], [10.308, 5.037, 9.5], [6.342, 1.71, 7.435], [2.511, 9.424, 8.258], [1.383, 8.343, 5.748], [1.07, 7.46, 12.498], [2.467, 2.821, 7.196], [5.47, 8.047, 7.128], [5.261, 2.635, 6.619], [3.928, 0.159, 14.201], [9.355, 0.16, 6.385], [1.267, 4.969, 6.399], [10.402, 2.577, 6.31], [9.43, 6.233, 8.785], [3.481, 10.419, 5.6], [10.253, 1.352, 8.559], [1.736, 10.265, 9.401], [5.222, 6.171, 9.122], [2.72, 5.62, 6.078], [4.072, 2.576, 17.677], [9.467, 4.137, 10.532], [6.093, 1.743, 9.041], [5.523, 6.602, 11.628], [5.38, 0.574, 14.701], [7.583, 8.795, 5.8], [6.082, 9.27, 6.265], [6.585, 1.231, 10.511], [4.51, 5.736, 12.55], [8.812, 7.64, 9.26], [2.229, 6.995, 5.315], [0.337, 8.384, 15.084], [9.071, 9.065, 6.456], [2.196, 9.582, 5.03], [10.017, 0.32, 10.968], [1.453, 8.596, 7.354], [3.56, 4.339, 5.412], [7.288, 7.394, 9.724], [3.37, 10.364, 7.24], [9.395, 8.367, 10.589], [4.518, 7.212, 8.137], [3.714, 2.834, 6.099], [7.623, 2.33, 11.151], [5.595, 2.158, 14.666], [8.832, 9.744, 11.22], [8.083, 3.868, 11.296], [0.874, 1.288, 15.644], [0.616, 0.898, 9.874], [5.273, 1.036, 11.371], [3.457, 1.497, 5.169], [0.286, 9.842, 21.944], [3.79, 2.068, 22.152], [9.16, 5.314, 16.866], [3.769, 4.349, 15.344], [6.278, 0.626, 19.572], [7.289, 0.596, 23.533], [7.744, 4.468, 18.907], [7.285, 9.842, 21.945], [7.039, 8.4, 17.938], [1.78, 8.338, 20.22], [4.736, 6.055, 19.007], [5.537, 7.003, 23.963], [0.407, 6.353, 20.032], [3.788, 0.594, 23.531], [7.394, 9.384, 19.655], [7.063, 2.583, 19.304], [3.391, 6.478, 15.517], [2.037, 8.433, 22.428], [9.038, 3.186, 22.448], [9.036, 4.56, 23.917], [2.039, 1.746, 23.968], [9.766, 0.963, 16.887], [5.538, 8.433, 22.428], [0.183, 9.48, 19.341], [0.444, 2.468, 19.803], [4.338, 0.044, 19.956], [3.373, 7.534, 18.957], [3.774, 4.441, 19.822], [1.873, 3.217, 15.547], [7.287, 5.853, 23.542], [3.787, 5.853, 23.542], [5.46, 8.735, 20.281], [9.037, 7.002, 23.963], [5.536, 9.807, 23.895], [2.302, 5.942, 19.861], [2.035, 4.56, 23.917], [5.539, 3.185, 22.449], [1.126, 0.663, 19.729], [8.333, 2.427, 17.54], [3.19, 3.925, 17.957], [0.287, 5.852, 23.541], [0.503, 9.925, 17.422], [3.786, 4.593, 21.963], [0.288, 0.596, 23.531], [3.638, 9.505, 18.467], [8.972, 2.559, 20.3], [0.237, 2.706, 17.743], [0.286, 4.594, 21.962], [5.537, 4.561, 23.917], [7.288, 4.595, 21.962], [8.901, 10.489, 18.732], [0.288, 2.071, 22.153], [9.04, 9.805, 23.896], [2.036, 7.002, 23.961], [2.111, 3.301, 20.425], [3.788, 7.316, 22.146], [0.286, 7.316, 22.145], [9.038, 8.432, 22.428], [9.486, 6.28, 14.576], [0.044, 7.316, 18.345], [2.039, 3.185, 22.448], [9.038, 1.745, 23.97], [7.287, 7.316, 22.145], [7.29, 2.071, 22.154], [8.86, 0.416, 15.12], [5.49, 3.378, 20.345], [0.074, 6.715, 16.257], [5.54, 1.745, 23.97], [2.039, 9.808, 23.896], [10.369, 4.619, 19.279], [9.106, 8.374, 20.317], [3.783, 9.841, 21.943], [3.271, 1.222, 12.188], [10.281, 3.409, 14.813], [2.535, 7.402, 17.194], [0.043, 1.48, 13.328], [7.593, 8.564, 15.226], [4.973, 4.156, 12.774], [6.575, 10.461, 13.789], [2.538, 10.047, 16.184], [6.58, 4.693, 15.249], [7.023, 4.827, 10.547], [6.272, 8.716, 16.403], [5.091, 7.427, 16.4], [1.37, 10.029, 13.258], [6.531, 5.509, 17.284], [8.385, 4.106, 12.874], [2.161, 2.594, 13.742], [1.51, 5.434, 15.714], [3.826, 1.656, 18.988], [5.292, 3.867, 14.508], [9.729, 4.771, 13.84], [5.644, 3.014, 17.687], [9.267, 3.983, 17.974]]}, "structure_after_r2SCAN": {"cell_angstrom": [10.5, 10.5, 29.0], "elements": "Si O O O O Si O Si O O O O O O O O Si O O O O Si Si O Si Si Si Si O O O O O O O O O Si O O O Si Si O O O Si O Si Si Si Si O O Si O O O O O O O Si Si O O Si Si O Si O O O O O O O Hf O O O O O O Hf Hf Hf Hf Hf Hf Hf O O Hf Hf Hf Hf Hf Hf Hf Hf Hf Hf O O O O O Hf O O O Hf O O Hf O O O O O O O O O O O O O Hf O O Hf O O O O O Hf O O O O O La O O La O O O La O O Ge O O La O O O O Ge Ge O Ge", "tags": "0000011001100101111111111000100010000001101111100111010010010100111111102211121211121211122221211111122122122111212211122212221222112222111221121111111111111111111111", "positions_angstrom": [[9.438, 1.567, 7.166], [3.667, 6.087, 7.325], [10.252, 8.343, 5.545], [7.912, 2.169, 7.318], [0.241, 3.894, 8.447], [1.232, 8.674, 13.66], [3.25, 2.099, 16.356], [0.986, 3.529, 7.073], [6.335, 0.138, 7.08], [0.58, 5.068, 12.699], [7.476, 10.379, 10.509], [3.45, 8.221, 8.848], [4.907, 9.695, 5.188], [1.356, 1.944, 10.821], [9.073, 8.654, 8.044], [8.73, 9.683, 12.835], [1.387, 6.163, 11.834], [5.538, 10.594, 16.174], [0.985, 5.878, 10.275], [2.62, 8.25, 14.43], [2.991, 5.961, 11.896], [6.298, 6.296, 10.272], [7.933, 9.996, 14.225], [4.576, 6.661, 13.938], [10.323, 5.054, 9.494], [6.342, 1.71, 7.435], [2.511, 9.424, 8.258], [1.383, 8.343, 5.748], [1.022, 7.654, 12.399], [2.467, 2.821, 7.196], [5.47, 8.047, 7.128], [5.261, 2.635, 6.619], [3.917, 0.339, 14.164], [9.355, 0.16, 6.385], [1.267, 4.969, 6.399], [10.402, 2.577, 6.31], [9.43, 6.233, 8.785], [3.481, 10.419, 5.6], [10.253, 1.352, 8.559], [1.742, 10.276, 9.397], [5.197, 6.166, 9.13], [2.72, 5.62, 6.078], [3.987, 2.816, 17.605], [9.467, 4.182, 10.537], [6.088, 1.769, 9.035], [5.536, 6.769, 11.596], [5.358, 0.799, 14.66], [7.583, 8.795, 5.8], [6.082, 9.27, 6.265], [6.586, 1.281, 10.511], [4.484, 5.959, 12.525], [8.802, 7.64, 9.249], [2.229, 6.995, 5.315], [0.254, 8.592, 14.978], [9.071, 9.065, 6.456], [2.196, 9.582, 5.03], [10.019, 0.317, 10.947], [1.453, 8.596, 7.354], [3.56, 4.339, 5.412], [7.262, 7.414, 9.643], [3.37, 10.364, 7.24], [9.334, 8.366, 10.6], [4.518, 7.212, 8.137], [3.714, 2.834, 6.099], [7.64, 2.381, 11.135], [5.538, 2.384, 14.594], [8.808, 9.774, 11.202], [8.075, 3.926, 11.289], [0.803, 1.497, 15.582], [0.614, 0.901, 9.866], [5.276, 1.126, 11.374], [3.457, 1.497, 5.169], [0.186, 10.121, 21.864], [3.69, 2.347, 22.072], [9.105, 5.562, 16.799], [3.693, 4.568, 15.277], [6.175, 0.881, 19.488], [7.189, 0.874, 23.453], [7.67, 4.711, 18.829], [7.184, 10.12, 21.866], [6.948, 8.614, 17.89], [1.688, 8.6, 20.134], [4.64, 6.296, 18.91], [5.436, 7.281, 23.884], [0.319, 6.586, 19.966], [3.688, 0.873, 23.451], [7.298, 9.652, 19.584], [6.964, 2.835, 19.225], [3.319, 6.69, 15.463], [1.937, 8.712, 22.348], [8.937, 3.465, 22.368], [8.935, 4.839, 23.837], [1.938, 2.024, 23.888], [9.682, 1.199, 16.809], [5.437, 8.711, 22.348], [0.075, 9.704, 19.236], [0.35, 2.711, 19.725], [4.232, 0.302, 19.869], [3.289, 7.793, 18.873], [3.674, 4.686, 19.727], [1.798, 3.436, 15.492], [7.186, 6.131, 23.463], [3.686, 6.132, 23.462], [5.351, 8.992, 20.199], [8.936, 7.28, 23.883], [5.435, 10.086, 23.815], [2.218, 6.198, 19.775], [1.935, 4.839, 23.837], [5.438, 3.463, 22.369], [1.005, 0.904, 19.616], [8.256, 2.665, 17.461], [3.097, 4.168, 17.861], [0.186, 6.13, 23.461], [0.393, 10.139, 17.327], [3.685, 4.871, 21.883], [0.188, 0.874, 23.451], [3.538, 9.772, 18.378], [8.878, 2.806, 20.22], [0.167, 2.945, 17.658], [0.186, 4.872, 21.882], [5.436, 4.839, 23.837], [7.187, 4.873, 21.882], [8.789, 10.726, 18.631], [0.187, 2.349, 22.073], [8.94, 10.084, 23.816], [1.936, 7.28, 23.882], [2.009, 3.562, 20.345], [3.687, 7.595, 22.066], [0.186, 7.594, 22.065], [8.937, 8.71, 22.348], [9.424, 6.487, 14.484], [-0.055, 7.552, 18.289], [1.939, 3.463, 22.368], [8.938, 2.023, 23.89], [7.186, 7.594, 22.065], [7.189, 2.349, 22.074], [8.823, 0.59, 15.045], [5.405, 3.644, 20.271], [0.013, 6.948, 16.188], [5.44, 2.024, 23.89], [1.938, 10.086, 23.817], [10.282, 4.864, 19.203], [8.998, 8.642, 20.248], [3.682, 10.12, 21.863], [3.262, 1.426, 12.17], [10.229, 3.61, 14.794], [2.423, 7.641, 17.124], [-0.021, 1.664, 13.279], [7.515, 8.75, 15.201], [4.929, 4.379, 12.753], [6.554, 10.677, 13.757], [2.446, 10.256, 16.09], [6.501, 4.943, 15.238], [7.003, 4.89, 10.579], [6.188, 8.965, 16.359], [4.965, 7.716, 16.364], [1.348, 10.227, 13.2], [6.498, 5.825, 17.251], [8.388, 4.175, 12.862], [2.089, 2.782, 13.692], [1.436, 5.66, 15.654], [3.724, 1.935, 18.943], [5.236, 4.093, 14.487], [9.689, 4.958, 13.802], [5.557, 3.249, 17.623], [9.19, 4.215, 17.892]]}, "run_times": ["melt and quench of 2 cells with the learned potential PET-MAD, 64 runs (166 atoms): 2,904 to 7,029 s each on 4 vCPUs (AMD EPYC, Intel Xeon).", "r²SCAN relaxation, 128 runs (166 atoms): 100 to 1,535 s each on 16 vCPUs (AMD EPYC, Intel Xeon).", "HSE06 single point, 4 runs (166 atoms): 404 to 807 s each on 16 vCPUs (AMD EPYC, Intel Xeon)."]}